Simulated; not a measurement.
{"film": "amorphous In–Zn oxide (In:Zn = 2:1)", "defect": "an oxygen vacancy", "method": "Plane-wave PAW DFT in VASP 6.6.1, with the potentials In_d, Ga_d_GW, Zn, O and H, at 450 eV, in a periodic amorphous cell of about 72 metal atoms, made self-consistent at the one k-point (¼, ¼, ¼). Each run begins with a rough one in PBEsol, which in a charged cell gives a BRMIX warning, as it starts from neutral atoms. Every run is a single point at a structure that r²SCAN relaxed in our DFT code, in a cell that a learned potential had quenched. A defect's structure is a minimum from a search about one site. It needn't be the lowest there, nor its charge the stable one. The cell has one defect for about 100 O, and a uniform background cancels any charge. Its O are matched to the perfect film's by the least movement, which also names any vacant site, and a distance from the defect is from the nearest of that site and its H. The O K edge is the absorption of X-rays by one O's 1s electron, in the dipole approximation, as the mean of three polarisations. The cell is made self-consistent, without spin, with a whole 1s electron or half of one taken from that O and from the cell, in the meta-GGA r²SCAN or LAK. With that density held, the empty levels are found at four special k-points. A line's energy is its level, plus the cost in total energy of the whole hole in the same functional, plus one constant for each method, which puts crystalline ZnO's highest peak at 537.6 eV, the median of seven published spectra, which span 1.1 eV. Lines are Gaussians, 1 eV wide at half height, and there are no vibrations or excitations of a second electron. Everything is for 528 to 548 eV. The edge is where the cross-section first reaches 0.25 Mb, the mean energy is weighted by it, and a peak is a maximum that stands out by 3% of the highest. An initial-state shift is the depth of r²SCAN's 1s level with no hole, less the mean in the perfect cell. For that, the levels of the half of the atoms that lie furthest from the defect are aligned with the perfect cell's. The O is the hydroxyl's, or at a vacancy the one within 4 Å whose level the vacancy changes most, up or down. It's compared with the O at the same site of the perfect film. A film's spectrum would be the mean over all its O. The initial-state shifts aren't corrected for the charged defect's periodic images or background. In, Ga and Zn count as bonded to O within 2.65, 2.35 and 2.5 Å, and to H within 2.45, 2.2 and 2.25, and H to O within 1.3.", "film's_making": "The film is modelled by 8 cubic, periodic and stoichiometric cells of 168 atoms, with no surface and no hydrogen of their own. A learned potential cooled each from a melt, at 30 K/ps from 1,900 to 700 K, at no pressure. Most compositions were cooled more slowly, but those like this one then tend to crystallise. r²SCAN relaxed the cells to zero pressure, though a cube keeps a shear stress of about 1 GPa, and aged them: it put a vacancy (neutral, and +2) or a proton at each O, or a hydride beside each metal atom, relaxed, undid that and relaxed again, and kept any form that was over 0.04 eV lower with no O–O or metal–metal bond. A wider search can still find lower ones. A sputtered or ALD film isn't made so, and its structure may differ.", "known_errors": "At three sites in r²SCAN with a whole hole, a 3×3×3 mesh in place of the four k-points changed the cross-section by 1% on average, and moved the edge and peaks by at most 0.1 eV, though a faint peak can come or go. No larger cell was tried, and no second code has repeated a spectrum.", "lab_check": "Six measured peaks of crystalline β-Ga₂O₃, In₂O₃ and Mg(OH)₂ were compared with our nearest ones. On the scale that we had fixed beforehand, from the highest peaks of ZnO and MgO, r²SCAN's with a whole hole were 1.0 eV off on average, or 30% of the peaks' spacing, which misses our bar of 15%. That matched different peaks of MgO, so after seeing the spectra we set the scale here on ZnO alone. On it the miss is 0.5 eV (15%) with a whole hole in either functional, which is no fresh test. Half a hole does as well on the oxides, but gives no separate first peak in the hydroxide. The heights weren't checked, and we found no measured spectrum of a film like these or of a defect.", "series": "O K edges: oxygen vacancies in amorphous In–Zn oxide (In:Zn = 2:1)", "cell": {"name": "cell 1, site 127", "atoms_with_no_defect": "In48 Zn24 O96", "side_Å": 13.05, "film's_density_g/cm³": 6.48}, "charge": "+2", "metals_about_the_vacant_site_in_the_perfect_film": "In3Zn", "atoms_within_4_Å_of_the_defect_or_described_below,_by_their_numbers_in_this_cell,_xyz_in_Å": "the vacant site: 0.00 0.00 0.00; O 140: -1.28 1.18 0.99; In 9: 0.05 -0.42 2.03; In 44: 0.34 2.16 0.06; Zn 68: 1.28 -0.39 -1.81; O 103: -0.51 -1.22 -1.92; O 142: 1.80 1.24 -1.01; O 76: -1.38 -1.72 1.26; In 4: -2.23 -1.42 -0.72; O 125: 0.82 1.69 2.23; O 120: -1.41 2.55 -1.38; Zn 61: -2.80 1.61 -0.09; O 82: 1.93 -0.93 2.57; O 114: -3.58 -0.26 0.29; O 149: 2.76 -1.72 -1.71; O 115: -1.42 0.02 3.48; In 2: -1.23 2.24 2.92; Zn 65: 1.96 -3.30 -1.05", "about_this_form": ["A wider search in r²SCAN has since found a lower form at this site and charge.", "The film doesn't go back once this defect is undone, so its changes include a lasting rearrangement."], "O": "atom 103", "is": "the most changed O within 4 Å", "neighbours_(and_how_many_O_each_metal_has)": "Zn at 1.97 Å (4 O), In at 2.11 Å (4 O), In at 2.17 Å (6 O)", "from_the_defect_Å": 2.33, "in_the_perfect_film": "Zn at 2.03 Å (4 O), Zn at 2.10 Å (5 O), In at 2.10 Å (5 O), In at 2.10 Å (6 O)", "moved_from_there_Å": 0.35, "initial-state_shift_in_r²SCAN_eV": 0.28, "of_which_the_change_from_the_perfect_film_eV": 0.5, "absorption_in_the_perfect_film": {"cross-section_in_Mb_at_every_0.5_eV_from_528_eV": {"r²SCAN, whole hole": "0.00 0.00 0.00 0.01 0.03 0.09 0.19 0.30 0.47 0.67 0.78 0.76 0.63 0.51 0.52 0.59 0.61 0.65 0.70 0.82 0.89 0.85 0.75 0.63 0.57 0.59 0.63 0.61 0.55 0.47 0.40 0.39 0.42 0.41 0.38 0.33 0.29 0.31 0.36 0.39 0.40", "r²SCAN, half a hole": "0.00 0.00 0.01 0.02 0.06 0.13 0.23 0.37 0.55 0.72 0.83 0.81 0.68 0.57 0.57 0.60 0.64 0.68 0.78 0.87 0.95 1.01 0.88 0.73 0.71 0.79 0.87 0.83 0.69 0.56 0.50 0.51 0.52 0.51 0.44 0.36 0.35 0.39 0.43 0.46 0.44", "LAK, whole hole": "0.00 0.00 0.00 0.01 0.05 0.12 0.21 0.32 0.48 0.64 0.73 0.70 0.59 0.50 0.53 0.59 0.62 0.64 0.69 0.81 0.86 0.80 0.70 0.59 0.54 0.55 0.59 0.59 0.54 0.47 0.40 0.38 0.41 0.40 0.37 0.32 0.29 0.32 0.36 0.38 0.39"}, "peaks_in_eV_(and_Mb)": {"r²SCAN, whole hole": "533.1 (0.79), 538.0 (0.89), 541.1 (0.63), 544.2 (0.42)", "r²SCAN, half a hole": "533.2 (0.84), 538.4 (1.01), 541.1 (0.87)", "LAK, whole hole": "533.1 (0.73), 537.9 (0.86), 541.2 (0.60), 544.1 (0.41)"}, "edge_eV": {"r²SCAN, whole hole": 531.29, "r²SCAN, half a hole": 531.08, "LAK, whole hole": 531.19}, "mean_energy_eV": {"r²SCAN, whole hole": 538.69, "r²SCAN, half a hole": 538.86, "LAK, whole hole": 538.67}}, "absorption_with_the_defect": {"cross-section_in_Mb_at_every_0.5_eV_from_528_eV": {"r²SCAN, whole hole": "0.00 0.00 0.00 0.01 0.05 0.13 0.25 0.50 0.77 0.84 0.83 0.76 0.67 0.61 0.64 0.73 0.79 0.76 0.72 0.77 0.74 0.57 0.42 0.41 0.44 0.44 0.40 0.35 0.33 0.35 0.34 0.33 0.35 0.36 0.33 0.31 0.31 0.30 0.32 0.35 0.37", "r²SCAN, half a hole": "0.00 0.00 0.00 0.02 0.08 0.18 0.34 0.57 0.74 0.86 0.92 0.86 0.75 0.71 0.73 0.82 0.88 0.89 0.97 1.05 0.91 0.66 0.55 0.56 0.58 0.57 0.50 0.44 0.43 0.40 0.39 0.40 0.42 0.39 0.37 0.35 0.33 0.34 0.36 0.38 0.39", "LAK, whole hole": "0.00 0.00 0.00 0.01 0.07 0.15 0.28 0.55 0.76 0.79 0.79 0.73 0.65 0.60 0.65 0.72 0.77 0.74 0.70 0.75 0.71 0.54 0.40 0.39 0.42 0.41 0.38 0.34 0.33 0.35 0.34 0.33 0.34 0.36 0.33 0.31 0.30 0.30 0.33 0.36 0.37"}, "peaks_in_eV_(and_Mb)": {"r²SCAN, whole hole": "532.6 (0.84), 536.1 (0.79), 537.7 (0.77), 540.1 (0.44), 544.4 (0.36)", "r²SCAN, half a hole": "533.0 (0.92), 537.5 (1.05), 540.2 (0.59), 544.0 (0.42)", "LAK, whole hole": "532.7 (0.80), 536.1 (0.77), 537.6 (0.75), 540.1 (0.42), 544.4 (0.36)"}, "edge_eV": {"r²SCAN, whole hole": 531.01, "r²SCAN, half a hole": 530.75, "LAK, whole hole": 530.91}, "mean_energy_eV": {"r²SCAN, whole hole": 537.94, "r²SCAN, half a hole": 537.98, "LAK, whole hole": 537.92}}, "change_from_the_perfect_film_eV": {"edge": {"r²SCAN, whole hole": -0.28, "r²SCAN, half a hole": -0.33, "LAK, whole hole": -0.28}, "mean energy": {"r²SCAN, whole hole": -0.75, "r²SCAN, half a hole": -0.88, "LAK, whole hole": -0.75}}, "run_times": ["r²SCAN ground state, with core levels and field gradients, in VASP, 2 runs (167 to 168 atoms): 631 to 677 s each on 16 vCPUs (AMD EPYC, Intel Xeon).", "r²SCAN single point with a core hole, and its absorption at that density, in VASP, 2 runs (167 to 168 atoms): 2,494 to 2,795 s each on 16 vCPUs (AMD EPYC).", "r²SCAN single point with half a core hole, and its absorption at that density, in VASP, 2 runs (167 to 168 atoms): 2,696 to 3,111 s each on 16 vCPUs (AMD EPYC).", "LAK single point with a core hole, and its absorption at that density, in VASP, 2 runs (167 to 168 atoms): 1,624 to 2,228 s each on 16 vCPUs (AMD EPYC).", "LAK ground state, with core levels and field gradients, in VASP, 2 runs (167 to 168 atoms): 855 to 994 s each on 16 vCPUs (Intel Xeon)."]}